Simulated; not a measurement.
{"formula": "C3H10Cu2N14", "space_group": "P-1", "property": "magnetic ground state among collinear orders", "method": {"name": "r²SCAN+rVV10", "program": "dft", "known_error": "On insulators without a U in our tests, it told rightly whether a magnet has a net moment or is an antiferromagnet in 124 of 135, missed measured ordered moments by 0.4 μB on average, and gave an order to 9 of 22 that really have none. Its competing phases and elements may have used any of our builds. Put on one zero, their energies agreed within 0.13 meV per atom in nine of ten, but about one magnetic run in fifty ended in another state."}, "notes": ["The moments are spins alone, and a site's is that within a sphere whose radius is about 0.4 of its atom's shortest bond.", "A label such as Cu1 counts that element's sites, in the structure's order.", "r²SCAN makes azides too stable beside N₂. So an azide can seem stable though the real one would release energy by giving off N₂.", "Without a U, the gap in r²SCAN+rVV10 of a compound with moments on an open d shell can be several times too narrow."], "caution": "Some of these results are doubtful; see the notes after them.", "values": {"magnetic_order": "antiferromagnetic", "kind_of_order_is_decided_in_this_method": true, "net_moment_μB_per_formula_unit": 0.0, "site_moments_μB": {"Cu1": [0.52, -0.52], "Cu2": [0.61, -0.61], "N1": [0.05, -0.05], "N2": [0.04, -0.04], "N5": [0.05, -0.05], "N7": [0.03, -0.03], "N8": [0.04, -0.04], "N9": [0.03, -0.03], "N10": [0.04, -0.04], "N13": [0.04, -0.04], "N14": [0.04, -0.04]}, "list_of_orders": [{"order": "the ground state's order (spins opposed in none of the Cu1–Cu2 pairs at 3.08 Å, all of the Cu1–Cu1 pairs at 3.33 Å, none of the Cu1–Cu2 pairs at 6.18 Å and none of the Cu2–Cu2 pairs at 7.81 Å)", "energy_meV_per_magnetic_atom": -0.9}, {"order": "spins opposed in none of the Cu1–Cu2 pairs at 3.08 Å, all of the Cu1–Cu1 pairs at 3.33 Å, none of the Cu1–Cu2 pairs at 6.18 Å and all of the Cu2–Cu2 pairs at 7.81 Å", "energy_meV_per_magnetic_atom": -0.7}, {"order": "spins opposed in none of the Cu1–Cu2 pairs at 3.08 Å, none of the Cu1–Cu1 pairs at 3.33 Å, all of the Cu1–Cu2 pairs at 6.18 Å and all of the Cu2–Cu2 pairs at 7.81 Å", "energy_meV_per_magnetic_atom": -0.6}, {"order": "parallel spins", "energy_meV_per_magnetic_atom": 0}, {"order": "spins opposed in all of the Cu1–Cu2 pairs at 3.08 Å, all of the Cu1–Cu1 pairs at 3.33 Å, none of the Cu1–Cu2 pairs at 6.18 Å and none of the Cu2–Cu2 pairs at 7.81 Å", "energy_meV_per_magnetic_atom": 4.8}]}, "structure": {"cell": {"a": 7.387, "b": 8.107, "c": 9.778, "alpha": 91.55, "beta": 92.94, "gamma": 98.61}, "sites": [["Cu", "2i", 0.1951, 0.4273, 0.4731], ["Cu", "2i", 0.22, 0.7188, 0.6847], ["C", "2i", 0.1185, 0.9838, 0.8461], ["C", "2i", 0.1853, 0.6461, 0.9748], ["C", "2i", 0.2902, 0.936, 0.9152], ["N", "2i", 0.1168, 0.6612, 0.4891], ["N", "2i", 0.1126, 0.9306, 0.6998], ["N", "2i", 0.1543, 0.4283, 0.2754], ["N", "2i", 0.1515, 0.7554, 0.3964], ["N", "2i", 0.1804, 0.8416, 0.3071], ["N", "2i", 0.2336, 0.3495, 0.2], ["N", "2i", 0.2577, 0.1991, 0.4818], ["N", "2i", 0.299, 0.4975, 0.6599], ["N", "2i", 0.3035, 0.2753, 0.1205], ["N", "2i", 0.2965, 0.7573, 0.8844], ["N", "2i", 0.3706, 0.4104, 0.738], ["N", "2i", 0.3937, 0.1663, 0.433], ["N", "2i", 0.4393, 0.3261, 0.8097], ["N", "2i", 0.4778, 0.8738, 0.6127], ["H", "2i", -0.0178, 0.9178, 0.6568], ["H", "2i", -0.0049, 0.9203, 0.8897], ["H", "2i", 0.0437, 0.6688, 0.9661], ["H", "2i", 0.1187, 0.1181, 0.8588], ["H", "2i", 0.19, 0.0182, 0.6452], ["H", "2i", 0.1897, 0.5167, 0.944], ["H", "2i", 0.2374, 0.6681, 0.0813], ["H", "2i", 0.2945, 0.9615, 0.0258], ["H", "2i", 0.4103, 0.0081, 0.8734], ["H", "2i", 0.43, 0.7372, 0.8955]], "relaxed_in": "r²SCAN+rVV10", "starting_structure": "a measured one from the Crystallography Open Database"}, "ground_state": {"method": "r²SCAN+rVV10", "program": "dft", "energy_above_hull_meV_per_atom": 357}, "notes_on_the_results": {"notes": ["By their coarse meshes of k-points, the list's energies can be several meV off.", "Its volume ends 6% smaller than in the measured structure from which it began. The calculation leaves out thermal and zero-point expansion.", "Spins are parallel out to 3.08 Å, and opposed in all of the Cu1–Cu1 pairs at 3.33 Å and in all of the Cu1–Cu2 pairs at 3.39 Å.", "This is the lowest state found from 35 collinear starts. The list's distances and energies, per Cu, are from rougher runs with fewer k-points, on the structure relaxed from parallel spins. With the full k-points, and relaxed only where that promised a gain, this state lies 0.9 meV per Cu below parallel spins. Relaxing this order promised next to no gain, so its structure is the one to which the parallel start relaxed. The list leaves out further states, from −0.6 up."]}}